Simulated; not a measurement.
{"formula": "Sc5Sn2Ge2", "space_group": "Cmce", "property": "plasma frequency and Fermi velocity", "method": {"name": "r²SCAN", "program": "The DFT code and BoltzTraP2 26.3.1", "known_error": "In our tests on 28 metals, its plasma frequencies missed the measured ones by 13% in the median and were mostly too high, most of all in the magnets Fe and FeSn, at 1.7 and 2.6 times the measured."}, "notes": ["BoltzTraP2 interpolated the bands from 115 irreducible k-points. The sums over the Fermi surface are at 300 K, without spin–orbit coupling. The plasma frequency is Drude's, unscreened. All electrons are taken to have one mean free path λ, which isn't calculated. Correlations that make electrons heavier are left out."], "values": {"plasma_frequency_eV": 2.44, "rms_fermi_velocity_1e5_m_per_s": 3.77, "resistivity_times_mean_free_path_1e-16_ohm_m2": 32.3, "lowest_plasma_frequency_eV": 1.74, "highest_plasma_frequency_eV": 3.05, "resistivity_times_mean_free_path_along_best_axis_1e-16_ohm_m2": 21.7, "resistivity_times_mean_free_path_along_worst_axis_1e-16_ohm_m2": 57.8}, "structure": {"cell": {"a": 14.34, "b": 7.464, "c": 7.399}, "sites": [["Sc", "4a", 0, 0, 0], ["Sc", "16g", 0.126, 0.1658, 0.334], ["Sn", "8d", 0.2106, 0, 0], ["Ge", "8f", 0, 0.1387, 0.638]], "relaxed_in": "r²SCAN", "starting_structure": "a calculated one from the Alexandria database"}, "ground_state": {"method": "r²SCAN", "program": "dft", "energy_above_hull_meV_per_atom": 0, "magnetic_order": "none"}, "notes_on_the_results": {"notes": ["The plasma frequency is 3.05 eV along c, 2.34 along b and 1.74 along a, with a root mean square of 2.44. On their own k-mesh, these sums have 0.35 states per eV and atom at the Fermi level.", "The resistivity times λ is 21.7 × 10⁻¹⁶ Ω m² along c, 33.9 along b and 57.8 along a, with a harmonic mean of 32.3."]}, "run_times": {"this_property": ["r²SCAN single point with band energies, 3 runs (18 atoms, 128 k-points): from 10 s (bands at 42 k-points) to 54 s (bands at 320 k-points) on 16 vCPUs (AMD EPYC), summing to 88 s.", "BoltzTraP2, band interpolation and Boltzmann transport, 2 runs (18 atoms, 8 bands): 4 s (42 irreducible k-points) and 4 s (115 irreducible k-points) on 4 vCPUs (Intel Xeon).", "Together these used 24 vCPU-minutes."]}}